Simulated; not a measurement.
{"formula": "Rb3Ru2O6", "space_group": "R3", "property": "Mössbauer parameters", "of": {"nucleus": "99Ru"}, "method": {"name": "r²SCAN", "program": "dft", "known_error": "In our tests its isomer shifts missed 11 measured ones by 0.06 mm/s on average, of a range of 1.9."}, "notes": ["The parameters are for atoms at rest. Velocities are for the γ ray of 89.4 keV. The coupling is eQVzz, for the excited level's tabulated quadrupole moment Q of +231 mb (Stone, IAEA, INDC(NDS)-0833, 2021). A site's number counts its element's sites in the structure's order.", "The hyperfine field rests on the calculated magnetic order, leaves out its orbital and dipolar parts, which can be as large, and isn't given as a value. In our tests on two oxides, with parallel spins, it was 0.9 and 2.9 times the measured one.", "The isomer shift is against Ru metal, from the density at the nucleus by a straight line that is fitted to the measured shifts of 11 sites. Four of those are complex ions, which we calculated in salts of our own choice. We haven't compared this nucleus's calculated couplings with measured ones.", "The gradients are those of the magnetic state, whose order, uneven filling of the orbitals or slight distortion can give a site a gradient or an asymmetry that the structure's symmetry forbids.", "The gradient at Ru depends on how its open d shell is filled, which spin–orbit coupling, left out here, can change. In our tests on four salts of Fe with nearly degenerate d orbitals, the splittings were mostly 1.6 to 3 times too large.", "The remaining notes are on the crystal's structure and ground state.", "r²SCAN can choose the wrong magnetic order, or give one to a crystal that really has none."], "caution": "The crystal's structure or ground state is in some doubt; see the notes after the results.", "values": {"sites": {"Ru1": {"isomer_shift_mm_per_s": 0.0, "quadrupole_coupling_mm_per_s": -0.01, "Vzz_1e21_V_per_m2": -0.185, "asymmetry": 0, "Vzz_axis": "along c", "contact_hyperfine_field_T": null}, "Ru2": {"isomer_shift_mm_per_s": -0.21, "quadrupole_coupling_mm_per_s": 0.67, "Vzz_1e21_V_per_m2": 8.68, "asymmetry": 0, "Vzz_axis": "along c", "contact_hyperfine_field_T": null}, "Ru3": {"isomer_shift_mm_per_s": -0.2, "quadrupole_coupling_mm_per_s": 0.64, "Vzz_1e21_V_per_m2": 8.28, "asymmetry": 0, "Vzz_axis": "along c", "contact_hyperfine_field_T": null}, "Ru4": {"isomer_shift_mm_per_s": -0.02, "quadrupole_coupling_mm_per_s": -0.05, "Vzz_1e21_V_per_m2": -0.64, "asymmetry": 0, "Vzz_axis": "along c", "contact_hyperfine_field_T": null}}, "mean_isomer_shift_mm_per_s": -0.11}, "structure": {"cell": {"a": 11.309, "c": 10.368}, "sites": [["Rb", "9b", 0.0247, 0.3964, 0], ["Rb", "9b", 0.0647, 0.7039, 0.6761], ["Ru", "3a", 0, 0, 0.1721], ["Ru", "3a", 0, 0, 0.4106], ["Ru", "3a", 0, 0, 0.6715], ["Ru", "3a", 0, 0, 0.9095], ["O", "9b", 0.021, 0.1381, 0.0416], ["O", "9b", 0.0321, 0.1404, 0.5408], ["O", "9b", 0.1481, 0.1246, 0.2853], ["O", "9b", 0.1521, 0.1136, 0.7957]], "relaxed_in": "r²SCAN", "starting_structure": "a guess, made by putting other elements into another crystal's structure, and relaxing or resizing it with learned potentials"}, "ground_state": {"method": "r²SCAN", "program": "dft", "energy_above_hull_meV_per_atom": 0, "magnetic_order": "antiferromagnetic"}, "notes_on_the_results": {"notes": ["At Ru1 the calculation gives a contact hyperfine field of size 31.9 T.", "At Ru2 the calculation gives a contact hyperfine field of size 12.8 T.", "At Ru3 the calculation gives a contact hyperfine field of size 13.4 T.", "At Ru4 the calculation gives a contact hyperfine field of size 31.1 T.", "By Löwdin's projections, Ru2's d orbitals hold 6.31 electrons, and dxy + dx²−y² − (dxz + dyz)/2 − dz² is +0.41, with z along the axis of Vzz; Ru3's d orbitals hold 6.29 electrons, and dxy + dx²−y² − (dxz + dyz)/2 − dz² is +0.40, with z along the axis of Vzz; Ru4's d orbitals hold 6.14 electrons, and dxy + dx²−y² − (dxz + dyz)/2 − dz² is +0.11, with z along the axis of Vzz. These counts move charge from anions to cations, so they compare only between sites with like neighbours, and to about 0.03 electron. A positive imbalance makes Vzz more positive, but uneven p orbitals, which aren't counted, often outweigh it.", "The remaining notes are on the crystal's structure and ground state.", "Without a U, the gap in r²SCAN of a compound with moments on an open d shell can be several times too narrow.", "The ground state leaves out spin–orbit coupling, which is strong on Ru, and can change or remove the moments, and with them the order and any gap."]}, "run_times": {"this_property": ["r²SCAN single point with electric field gradients (44 atoms, 4×4×4 k-mesh, spin-polarised): 2.0 min on 16 vCPUs (Intel Xeon).", "r²SCAN single point (44 atoms, 4×4×4 k-mesh, spin-polarised): 2.0 min on 16 vCPUs (Intel Xeon).", "Together these used 64 vCPU-minutes."]}}